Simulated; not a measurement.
{"formula": "CuAlSe2", "space_group": "I-42d", "property": "point defect", "of": {"defect": "Al on Se's site"}, "method": {"name": "r²SCAN supercell at one k-point, searched from several starting structures in PBEsol, corrected for its size, and set against HSE06's band edges", "program": "VASP 6.6.1, with our DFT code for the band edges and the permittivity, and pydefect 0.10.1 for the correction", "known_error": "This sort of defect wasn't checked systematically, but donors' levels deeper than 0.1 eV were 0.4 eV from measured ones on average, and anion vacancies' 0.6 eV; formation energies were 0.5 eV off for Schottky and Frenkel pairs, nearly all in halides, and a like calculation of neutral oxygen vacancies was 0.8 eV off."}, "notes": ["Charges from +3 to −3 were calculated, in a supercell of 48 atoms whose images lie 10.4 Å apart. There, at one k-point, VASP relaxed 21 defect structures with PBEsol, and then, with r²SCAN, the best at each charge that the defect held. A relaxation stops, often at its first step in the second functional, once it is predicted to gain under 4 meV more in the first or 8 meV in the second, and that gain is counted. One that runs out of steps may have up to 50 meV left. The size correction (after Kumagai and Oba) uses a static permittivity of 8.8 to 9.0 by axis.", "Only the nearest neighbours are listed, so longer bonds may be left out.", "The remaining notes are on the crystal's structure and ground state.", "r²SCAN puts Cu's and Ag's filled d levels too high, so such a compound's gap is typically 0.6 to 1.1 eV too narrow, and can close."], "caution": "Some of these results are doubtful; see the notes after them.", "values": {"host_band_gap_eV": 2.28, "stable_charges": [1, 0, -1], "transition_levels": [{"charges": "+1/0", "above_valence_band_eV": 1.09, "below_conduction_band_eV": 1.19}, {"charges": "0/-1", "above_valence_band_eV": 1.84, "below_conduction_band_eV": 0.44}], "formation_energy_with_fermi_level_at_valence_band_top_eV": {"+1": 3.23, "0": 4.32, "-1": 6.16, "-2": 8.63}, "formation_energy_with_fermi_level_in_mid_gap_eV": 4.32, "growth_for_these_energies": {"favours_the_defect": "most", "chemical_potentials_from_elements_at_0_K_eV": {"Al": -1.03, "Se": -0.99}, "in_equilibrium_with": ["elemental Cu", "solid CuAl₅Se₈ (structure by analogy)"]}, "opposite_growth": {"chemical_potentials_from_elements_at_0_K_eV": {"Al": -2.59, "Se": 0.0}, "in_equilibrium_with": ["elemental Se", "solid Cu₂AlSe₃ from OQMD"], "adds_to_formation_energy_eV": 2.54}, "unpaired_electrons": {"+1": 0, "0": 1, "-1": 0}, "capture_of_a_carrier": {"charge_before": 1, "captures": "electron", "zero_phonon_line_eV": 1.19, "relaxation_energy_eV": 0.19, "mean_phonon_energy_meV": 28, "huang_rhys_factor": 6.9, "classical_barrier_to_nonradiative_capture_eV": 1.31, "emission_peak_if_radiative_eV": 1.0, "emission_width_at_300_K_eV": 0.24}}, "structure": {"cell": {"a": 5.595, "c": 11.046}, "sites": [["Cu", "4a", 0, 0, 0], ["Al", "4b", 0, 0, 0.5], ["Se", "8d", 0.2526, 0.25, 0.125]], "relaxed_in": "r²SCAN", "starting_structure": "a measured one from the Crystallography Open Database"}, "ground_state": {"method": "r²SCAN", "program": "our DFT code", "energy_above_hull_meV_per_atom": 0, "magnetic_order": "none"}, "notes_on_the_results": {"notes": ["Aligned by the mean electrostatic potential, HSE06's valence-band top lies 0.70 eV below r²SCAN's, and its conduction-band bottom 0.07 eV above r²SCAN's, whose gap is 1.51 eV with the supercell's settings. Unless it is said below, a deep level stays put while those edges move, so its depth changes by that edge's shift.", "At a charge of −1, it has 2 Cu at 2.36 to 2.53 Å and 2 Al at 2.49 Å, where Se had 2 Al at 2.40 Å and 2 Cu at 2.42 Å, and lies 0.3 Å off the site. At a charge of 0, with one unpaired electron and 41% of the atoms' spin on one Al and one Cu, it has 2 Cu at 2.46 to 2.61 Å and 2 Al at 2.53 Å, where Se had 2 Al at 2.40 Å and 2 Cu at 2.42 Å, and lies 0.3 Å off the site. At a charge of +1, it has 2 Al at 2.57 Å and 2 Cu at 2.60 Å, where Se had 2 Al at 2.40 Å and 2 Cu at 2.42 Å, and lies 0.3 Å off the site.", "At a charge of +1 the defect can capture an electron from the conduction-band bottom, which frees 1.19 eV. The atoms then move, by 2.6 amu^½ Å in mass-weighted distance, and give 0.19 eV to phonons, so the emission peaks at 1.00 eV. Of that relaxation, 0.05 eV is the correction for the cell's size, mostly for the ions' polarisation beyond it. The motion and its forces are only those within the cell. By the forces that set off that motion, the phonons' mean energy is 28 meV, and so the Huang–Rhys factor is 6.9. That makes the band 0.17 eV wide at half its height in the cold, and 0.24 eV at 300 K. The two states' parabolas cross 1.3 eV up, which is the classical barrier to capture without light. Any error in HSE06's gap passes into these energies. Stiff modes rule the phonons' mean energy, so the Huang–Rhys factor is a lower bound. In our tests in GaN, this method's emission peaks were 0.15 to 0.9 eV too low.", "Not every starting structure settled in the search for a distortion that traps a hole at a charge of −1, so a lower state at a charge of 0 may have been missed.", "These numbers aren't settled, and are only for information. With the Fermi level at the valence-band top, the formation energy came out at 4.49 eV at a charge of +3 and 3.62 eV at +2.", "With the Fermi level at the valence-band top, the formation energy is 11.87 eV at a charge of −3. By these runs that charge is never stable, and in a larger cell the defect may not keep it."]}, "run_times": {"this_property": ["Our DFT code, r²SCAN single point (8 atoms, 75 k-points): 9 s on 4 vCPUs (Intel Xeon).", "Our DFT code, HSE06 single point with band energies (8 atoms, 75 k-points, bands at 1 k-point): 74 s on 16 vCPUs (Intel Xeon).", "Our DFT code, r²SCAN single point with band energies (8 atoms, 147 k-points, bands at 4 k-points): 14 s on 4 vCPUs (Intel Xeon).", "Our DFT code, r²SCAN DFPT Γ-point phonons, permittivity and Born charges with their ground state (8 atoms, 5×5×5 k-mesh, 6×6×6 k-mesh for the field's response in a reduced basis): 4.8 min on 16 vCPUs (Intel Xeon).", "pydefect, finite-size charge corrections, 31 runs: 2 to 3 s each on 4 vCPUs, summing to 83 s.", "Its runs, timed or not, include those on the perfect crystal, and any on an element, but not those behind its hull of competing phases."]}}